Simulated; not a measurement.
{"formula": "Ca2Pd5Cu2In", "space_group": "P4/mbm", "property": "dilute substitutional solute", "of": {"solute": "Ir"}, "method": {"name": "r²SCAN supercell, relaxed in a fixed cell and corrected for its strain", "program": "dft", "known_error": "In pure non-magnetic metals, plain r²SCAN missed 22 measured heats of solution by 0.13 eV on average and up to 0.5, 32 changes of volume by 0.6 Å³ and up to 3.8, with transition metals' the worst, and 18 bindings with a vacancy by 0.07 eV and up to 0.2, and all three heats at saturation were 0.3 to 0.7 eV too high; no compound was checked."}, "notes": ["One atom of Ir took the place of one of Pd or Cu or In or Ca in a supercell of 60 atoms that repeats every 9.5 Å, and the atoms were relaxed in the fixed cell. Each of five unlike sites was calculated.", "An element's sites are numbered in the order in which the structure lists them."], "caution": "Some of these results are doubtful; see the notes after them.", "values": {"replaces": "Pd", "site": ["Pd", "2c", 0, 0.5, 0.5], "heat_of_solution_from_its_element_eV": 0.19, "chemical_potential_of_the_replaced_atom_for_that_heat_from_its_element_eV": -0.53, "heat_of_solution_at_saturation_eV": 0.45, "change_of_volume_Å3_per_solute_atom": -0.7}, "structure": {"cell": {"a": 9.48, "c": 3.837}, "sites": [["Ca", "4g", 0.1741, 0.6741, 0], ["Pd", "2c", 0, 0.5, 0.5], ["Pd", "8j", 0.0676, 0.2075, 0.5], ["Cu", "4g", 0.3768, 0.8768, 0], ["In", "2a", 0, 0, 0]], "relaxed_in": "r²SCAN", "starting_structure": "a calculated one from the Alexandria database"}, "ground_state": {"method": "r²SCAN", "program": "dft", "energy_above_hull_meV_per_atom": 0, "magnetic_order": "none"}, "notes_on_the_results": {"notes": ["Its heat of solution on Pd1 is 0.19 eV, counted from fcc Ir (space group Fm-3m). That is for the growth of the host that favours the solute most, with a chemical potential, counted from the element at 0 K, of −0.53 eV for Pd, in equilibrium with elemental Cu, solid CaPd₃In₂ from our own calculations and solid Ca₂Pd₃Cu from Alexandria. The heat would be 0.39 eV on Pd2, 1.27 eV on Cu, 1.73 eV on In and 2.41 eV on Ca, in the growth that favours each. So those differences needn't be site preferences. The Ir prefers the site of Pd1 to that of Cu by 1.11 eV where the host is grown poorest in Pd, and the site of Pd1 to that of Cu by 0.99 eV where it is poorest in Cu or In or Ca. At saturation the heat on Pd1 is 0.45 eV, with chemical potentials, counted from the elements at 0 K, of −0.20 eV for Ir and −0.47 eV for Pd, in equilibrium with elemental Cu, solid CaPd₃In₂ from our own calculations, solid Pd₂CuIn from OQMD and solid CaIr₂ (structure by analogy). That heat depends on how stable solid CaPd₃In₂, solid Pd₂CuIn and solid CaIr₂ really are, for which only a predicted structure was used. The higher the heat at saturation, the less dissolves.", "With the Ir on Pd1, relaxing moves the nearest atoms: 4 Cu by 0.02 Å inwards; 4 Pd by 0.03 Å inwards; 4 Ca by 0.01 Å inwards. The Ir stays on the site, and as nearest neighbours has 4 Cu at 2.51 Å, 4 Pd at 2.81 Å and 4 Ca at 3.01 Å. By the cell's stress and the host's bulk modulus, each atom of Ir would shrink the crystal by 0.7 Å³, or 4% of a mean atom's volume. The Ir has next to no moment.", "On Pd2 the Ir would change the volume by −1.4 Å³, and has 2 Cu at 2.52 Å, 4 Pd at 2.79 to 2.95 Å and 2 In at 2.79 Å. On Cu it would change the volume by +5.6 Å³, and has 6 Pd at 2.63 Å and 3 Ca at 2.70 to 2.87 Å. On In it would change the volume by −6.7 Å³, and has 8 Pd at 2.79 Å and 4 Ca at 3.35 Å. On Ca it would change the volume by −10.3 Å³, and has 3 Cu at 2.52 to 2.72 Å, 10 Pd at 2.84 to 3.63 Å and 1 In at 2.99 Å.", "No site between the atoms was calculated. Each cell was relaxed again after the Ir had been pushed 0.3 Å off its place, so that no symmetry could hold it. That lowered the cell's energy by 0.06 eV for the lone Ir on Ca, and the results above are for that form. A lower form may still have been missed. Zero-point motion and the entropy of vibrations are left out."]}, "run_times": {"this_property": ["Choice of a supercell: 3 s on 16 vCPUs (AMD EPYC).", "r²SCAN single point, 15 runs: from 31 s (20 atoms, 450 k-points) to 14 min (60 atoms, 150 k-points) on 16 vCPUs, summing to 48 min.", "r²SCAN relaxation in a fixed cell, 16 runs (60 atoms, 3×3×3 k-mesh): from 31 s (4 steps) to 7.5 min (5 steps) on 16 vCPUs, summing to 33 min.", "Together these used 21 vCPU-hours.", "Its runs, timed or not, include those on the perfect crystal, but not any shared ones behind its elements' energies and its competing phases."]}}